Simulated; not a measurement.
{"material": "amorphous SiO₂/largely crystalline HfO₂ with an oxide layer of 50% B and 50% Sc, at 10.9×10¹⁴ cations/cm²", "family": "thinner and thicker dipole layers between amorphous silica and largely crystalline hafnia", "design": {"dopant": "Sc", "codopant": "B", "share": 50, "cations": 12}, "added_cations_1e14_per_cm2": {"B": 5.44, "Sc": 5.44}, "method": "Learned potentials made this structure. NEP89 quenched the two films, and PET-MAD relaxed them, and then, with every mass set to 25 u, melted the middle of the stack at 5000 K, held it at 3200 K for 4.5 ps, cooled it to 1400 K in 9 ps and then to 100 K, and relaxed it. r²SCAN at 500 eV (PAW, Γ point, dipole correction) then relaxed it for up to 12 steps, towards 0.12 eV/Å. Atoms tagged 0 stayed where the potentials put them, and those tagged 2 moved as one body. The undoped stacks' and crystalline oxides' values were calculated beforehand in the DFT code, with the same PAW files. A threshold shift is the vacuum step of a blank, which is the same stack with a layer of HfO₂, less this stack's. The blank's layer has as many cations as this one. What HSE06 adds to the blank is taken from a blank with eight. No cell was tested for whether bonds still join the silica to the hafnia.", "check_against_measurements": "At this dose the method failed its check. With La, Al and Y, mean shifts from the blank were 0.37 V off, where predicting no shift gives 0.29, though the three came out in the measured order. From the stack with no layer, which wasn't the check's zero, they were 0.20 V off. The measured values were interpolated or scaled from other doses, and the other elements and quantities are unchecked at this one. No measured shift was compared for B. Measured with Sc alone, in other stacks: −0.05 V for a whole film of its oxide, with fixed charge taken out (Adachi et al., ECS Transactions 11(4), 157, 2007).", "limits": "There is no silicon channel, gate metal or fixed charge, and the layer was put at the interface by hand. The potentials have no explicit long-range electrostatics. PET-MAD's energies favour large dipoles more than r²SCAN's do, so it probably exaggerates differences between layers. The slab's free faces can set its gap. The melt's height is fixed by an assumed volume for each oxide, which the added thickness mostly repeats.", "note": "This is one small glass. Its step scatters from glass to glass by 0.6 to 1.2 V, depending on the layer, so only the mean of many is a prediction. A state's shares are as the DFT code divides it among the atoms, and another division would give other shares.", "zero_of_the_shifts": "The blank only adds HfO₂ to HfO₂, which should shift nothing, yet its vacuum step lies 0.41 ± 0.05 V from that of the stack with no layer, for an unknown cause. So the zero of these shifts is unsure by about that much, and those from the blank were mostly more negative than the measured ones. This layer's mean shift is negative from the blank and positive from the stack with no layer, so the calculation doesn't show which way it moves a threshold.", "threshold_shift_of_all_cells_V": {"mean": -0.246, "standard_error": 0.081, "cells": 127, "mean_from_the_stack_with_no_layer": 0.161}, "r2SCAN": {"vacuum_step_hafnia_less_silica_eV": -2.025, "slab_gap_eV": 4.096, "highest_filled_state_shares": {"Si": 0.0, "O": 0.94, "Hf": 0.01, "Sc": 0.03, "B": 0.03}, "lowest_empty_state_shares": {"Si": 0.0, "O": 0.4, "Hf": 0.6, "Sc": 0.01, "B": 0.0}, "threshold_shift_V": 0.441, "largest_force_left_eV_per_angstrom": 0.814, "dopants": {"B": {"effective_coordination_number": 2.81, "oxygen_bond_angstrom": 1.353, "share_of_its_oxygens_on_Si": 0.0, "share_of_its_oxygens_on_Hf": 0.53}, "Sc": {"effective_coordination_number": 4.89, "oxygen_bond_angstrom": 2.067, "share_of_its_oxygens_on_Si": 0.08, "share_of_its_oxygens_on_Hf": 0.69}}, "Si_O_Si_bridges": 47, "oxygens_on_one_Si": 2, "O_O_bonds": 0}, "structure_from_the_learned_potentials": {"cell_angstrom": [10.5, 10.5, 30.0], "elements": "Si Si O O O O O Si O O Si O O O Si O O O Si O O Si Si O O O O Si O O O O Si O Si O Si O Si O O O O O Si O Si Si Si O O Si Si O O O O O O Si O O O O O Si O Si Si O Si O O O O Hf O Hf Hf Hf O O O O O O Hf Hf Hf O O O Hf Hf Hf O O O O O Hf O O O O Hf Hf O O Hf O Hf O O O Hf Hf O O O Hf Hf O O Hf O Hf Hf O Hf O Hf O O O O O O O O O O O O O O Sc O O B O O B O O O B O O B O Sc O O Sc Sc O B B Sc O O O Sc", "tags": "000111010100000011001001000110110001111011011111100000000101101100010110222122122112112112122112112122221111222212121212121111222122111111112222111111111111111111111111111111", "positions_angstrom": [[7.484, 8.54, 6.306], [7.099, 0.85, 6.294], [1.597, 6.34, 5.963], [5.573, 0.629, 12.078], [5.433, 4.56, 12.191], [8.218, 0.349, 11.598], [4.735, 9.194, 8.972], [3.148, 8.628, 11.959], [6.748, 2.186, 5.428], [0.261, 0.631, 11.106], [2.865, 2.581, 6.431], [6.34, 3.605, 7.538], [8.898, 7.745, 6.352], [1.711, 3.65, 5.994], [1.023, 4.974, 6.605], [5.766, 0.5, 7.194], [2.783, 5.028, 12.408], [8.088, 4.791, 12.018], [5.43, 6.338, 6.069], [4.28, 2.982, 5.791], [6.926, 2.599, 11.073], [6.027, 9.98, 8.444], [9.657, 0.68, 8.124], [9.981, 3.046, 11.563], [5.428, 6.012, 7.684], [2.886, 7.628, 7.92], [1.308, 4.886, 8.207], [3.924, 4.005, 11.85], [1.605, 6.23, 10.387], [9.919, 5.189, 6.413], [6.597, 0.378, 9.641], [0.086, 5.651, 12.451], [6.574, 5.019, 8.321], [10.076, 2.051, 8.919], [5.82, 3.424, 5.998], [1.647, 2.77, 10.266], [6.824, 0.975, 11.112], [3.72, 2.512, 12.479], [1.661, 6.13, 11.993], [6.456, 7.503, 5.64], [3.735, 1.216, 10.268], [9.819, 5.072, 10.014], [7.07, 8.876, 7.854], [1.918, 7.62, 12.572], [6.75, 4.175, 11.306], [6.548, 4.905, 9.897], [9.618, 4.608, 11.54], [3.999, 0.993, 11.884], [9.507, 10.077, 10.924], [3.097, 2.569, 8.03], [2.08, 8.963, 5.834], [1.762, 10.338, 6.665], [2.645, 7.499, 6.316], [8.332, 1.097, 7.314], [2.472, 10.2, 8.108], [7.482, 9.965, 5.494], [10.321, 6.966, 8.364], [2.717, 8.7, 10.374], [4.007, 6.961, 5.626], [0.544, 5.828, 9.262], [3.142, 10.222, 12.415], [2.395, 1.121, 5.91], [9.384, 10.042, 9.274], [3.905, 3.854, 10.226], [0.201, 0.15, 6.994], [9.241, 6.435, 7.243], [7.943, 5.784, 7.934], [0.21, 2.103, 10.446], [3.154, 8.936, 8.842], [9.699, 8.699, 11.692], [3.105, 2.57, 9.616], [5.884, 4.93, 5.342], [5.614, 4.189, 22.642], [5.616, 7.69, 22.635], [8.141, 0.696, 22.836], [0.134, 7.699, 20.507], [8.139, 7.694, 22.833], [4.357, 0.689, 24.219], [5.641, 0.815, 20.513], [9.607, 4.192, 24.231], [2.887, 7.686, 22.826], [4.396, 5.684, 20.161], [6.854, 5.949, 20.994], [0.367, 0.702, 22.638], [1.487, 6.047, 20.92], [4.583, 2.718, 19.798], [4.359, 4.187, 24.225], [2.098, 0.449, 15.912], [2.61, 9.489, 19.101], [5.647, 2.441, 24.599], [7.042, 4.212, 19.008], [0.363, 4.19, 22.648], [9.607, 7.692, 24.22], [8.105, 5.959, 19.116], [0.285, 4.179, 20.487], [3.208, 2.435, 24.654], [3.453, 5.937, 17.224], [9.538, 2.42, 20.757], [0.399, 9.444, 24.582], [6.956, 0.718, 19.053], [1.776, 9.44, 23.115], [0.365, 7.688, 22.637], [2.891, 0.692, 22.829], [3.208, 9.437, 24.64], [1.859, 4.11, 19.135], [0.057, 0.677, 20.565], [5.677, 4.222, 20.505], [6.84, 7.612, 19.001], [8.458, 5.947, 24.653], [9.611, 0.693, 24.223], [5.618, 0.7, 22.64], [1.772, 2.44, 23.128], [5.15, 5.245, 14.79], [5.647, 9.44, 24.587], [1.303, 7.931, 18.833], [7.023, 5.942, 23.124], [2.73, 2.224, 19.261], [8.139, 4.193, 22.845], [5.572, 3.435, 16.241], [3.209, 5.942, 24.651], [5.521, 7.532, 20.495], [7.026, 9.444, 23.123], [1.602, 2.413, 21.003], [9.506, 5.823, 20.568], [8.077, 9.468, 18.789], [6.825, 2.458, 21.037], [4.356, 7.687, 24.214], [1.771, 5.937, 23.127], [8.46, 9.443, 24.651], [0.73, 3.982, 17.152], [0.398, 5.944, 24.599], [7.023, 2.443, 23.13], [6.415, 9.419, 20.921], [9.659, 9.523, 17.268], [9.344, 9.557, 20.485], [9.28, 7.664, 18.907], [3.888, 8.043, 19.541], [0.054, 7.566, 15.01], [1.433, 9.408, 21.0], [1.361, 0.693, 19.052], [8.46, 2.442, 24.658], [5.647, 5.941, 24.591], [0.399, 2.439, 24.602], [2.888, 4.188, 22.842], [7.573, 7.307, 13.536], [4.484, 7.874, 12.404], [3.692, 3.312, 15.713], [2.146, 4.716, 15.659], [8.587, 6.032, 17.065], [2.646, 5.95, 16.134], [2.44, 2.53, 17.247], [9.646, 4.2, 15.948], [6.036, 4.494, 15.53], [9.748, 3.862, 18.692], [1.65, 9.323, 14.866], [3.791, 0.396, 19.972], [1.399, 8.007, 15.035], [5.44, 8.268, 15.354], [9.345, 0.907, 18.502], [6.18, 8.839, 16.183], [3.091, 10.012, 17.283], [8.194, 2.488, 19.267], [6.951, 9.417, 16.99], [0.826, 5.867, 17.611], [2.688, 6.18, 19.023], [9.394, 7.532, 13.255], [7.393, 4.771, 15.449], [9.969, 0.369, 17.36], [8.536, 4.953, 16.147], [5.656, 6.978, 13.785], [2.378, 7.143, 15.471], [0.224, 1.086, 16.505], [3.23, 1.61, 14.902], [10.252, 7.42, 17.13]]}, "structure_after_r2SCAN": {"cell_angstrom": [10.5, 10.5, 30.0], "elements": "Si Si O O O O O Si O O Si O O O Si O O O Si O O Si Si O O O O Si O O O O Si O Si O Si O Si O O O O O Si O Si Si Si O O Si Si O O O O O O Si O O O O O Si O Si Si O Si O O O O Hf O Hf Hf Hf O O O O O O Hf Hf Hf O O O Hf Hf Hf O O O O O Hf O O O O Hf Hf O O Hf O Hf O O O Hf Hf O O O Hf Hf O O Hf O Hf Hf O Hf O Hf O O O O O O O O O O O O O O Sc O O B O O B O O O B O O B O Sc O O Sc Sc O B B Sc O O O Sc", "tags": "000111010100000011001001000110110001111011011111100000000101101100010110222122122112112112122112112122221111222212121212121111222122111111112222111111111111111111111111111111", "positions_angstrom": [[7.484, 8.54, 6.306], [7.099, 0.85, 6.294], [1.597, 6.34, 5.963], [5.59, 0.558, 12.06], [5.433, 4.517, 12.256], [8.232, 0.296, 11.592], [4.735, 9.194, 8.972], [3.092, 8.647, 11.875], [6.748, 2.186, 5.428], [0.264, 0.624, 11.096], [2.865, 2.581, 6.431], [6.34, 3.605, 7.538], [8.898, 7.745, 6.352], [1.711, 3.65, 5.994], [1.023, 4.974, 6.605], [5.766, 0.5, 7.194], [2.754, 4.99, 12.385], [8.086, 4.782, 12.019], [5.43, 6.338, 6.069], [4.28, 2.982, 5.791], [6.93, 2.571, 11.118], [6.027, 9.98, 8.444], [9.657, 0.68, 8.124], [10.001, 3.054, 11.566], [5.428, 6.012, 7.684], [2.886, 7.628, 7.92], [1.308, 4.886, 8.207], [3.922, 3.95, 11.9], [1.602, 6.24, 10.388], [9.919, 5.189, 6.413], [6.607, 0.387, 9.627], [0.076, 5.673, 12.452], [6.574, 5.019, 8.321], [10.076, 2.051, 8.919], [5.82, 3.424, 5.998], [1.664, 2.743, 10.268], [6.846, 0.944, 11.11], [3.774, 2.438, 12.51], [1.655, 6.127, 11.993], [6.456, 7.503, 5.64], [3.753, 1.183, 10.25], [9.82, 5.076, 10.018], [7.07, 8.876, 7.854], [1.951, 7.618, 12.564], [6.738, 4.153, 11.326], [6.536, 4.869, 9.904], [9.622, 4.614, 11.542], [4.025, 0.952, 11.854], [9.53, 10.056, 10.898], [3.097, 2.569, 8.03], [2.08, 8.963, 5.834], [1.762, 10.338, 6.665], [2.645, 7.499, 6.316], [8.332, 1.097, 7.314], [2.472, 10.2, 8.108], [7.482, 9.965, 5.494], [10.321, 6.966, 8.364], [2.601, 8.756, 10.332], [4.007, 6.961, 5.626], [0.544, 5.828, 9.262], [3.137, 10.209, 12.418], [2.395, 1.121, 5.91], [9.387, 10.033, 9.255], [3.932, 3.803, 10.272], [0.201, 0.15, 6.994], [9.241, 6.435, 7.243], [7.943, 5.784, 7.934], [0.217, 2.098, 10.444], [3.154, 8.936, 8.842], [9.755, 8.646, 11.599], [3.121, 2.548, 9.618], [5.884, 4.93, 5.342], [4.49, 5.632, 22.338], [4.492, 9.133, 22.332], [7.017, 2.139, 22.532], [-0.932, 9.139, 20.183], [7.014, 9.137, 22.529], [3.233, 2.132, 23.915], [4.578, 2.242, 20.202], [8.483, 5.635, 23.927], [1.763, 9.129, 22.522], [3.332, 7.133, 19.939], [5.785, 7.424, 20.676], [-0.758, 2.145, 22.334], [0.397, 7.504, 20.612], [3.517, 4.16, 19.514], [3.234, 5.63, 23.921], [1.104, 1.937, 15.578], [1.546, 10.949, 18.788], [4.523, 3.884, 24.295], [6.031, 5.675, 18.719], [-0.761, 5.633, 22.344], [8.483, 9.136, 23.916], [6.985, 7.479, 18.795], [-0.8, 5.592, 20.142], [2.084, 3.878, 24.35], [2.607, 7.17, 17.046], [8.424, 3.853, 20.386], [-0.725, 10.887, 24.278], [5.882, 2.073, 18.722], [0.651, 10.883, 22.811], [-0.759, 9.131, 22.334], [1.767, 2.136, 22.525], [2.084, 10.88, 24.336], [0.842, 5.533, 18.897], [-1.023, 2.123, 20.281], [4.626, 5.662, 20.194], [5.764, 9.123, 18.69], [7.333, 7.391, 24.349], [8.486, 2.137, 23.919], [4.494, 2.143, 22.336], [0.647, 3.883, 22.824], [4.343, 5.971, 14.61], [4.522, 10.884, 24.283], [0.246, 9.391, 18.523], [5.899, 7.385, 22.821], [1.671, 3.634, 18.99], [7.014, 5.636, 22.541], [4.687, 4.476, 16.372], [2.084, 7.386, 24.347], [4.444, 9.011, 20.192], [5.902, 10.887, 22.819], [0.492, 3.835, 20.709], [8.433, 7.235, 20.18], [7.125, 10.943, 18.338], [5.749, 3.887, 20.717], [3.232, 9.13, 23.911], [0.647, 7.38, 22.823], [7.336, 10.886, 24.347], [-0.177, 5.42, 16.859], [-0.727, 7.387, 24.295], [5.899, 3.887, 22.826], [5.291, 10.866, 20.697], [8.842, 10.952, 16.946], [8.269, 11.016, 20.107], [8.232, 9.106, 18.56], [2.809, 9.479, 19.215], [-0.539, 8.746, 14.834], [0.34, 10.846, 20.695], [0.246, 2.136, 18.753], [7.335, 3.885, 24.355], [4.523, 7.384, 24.287], [-0.725, 3.882, 24.298], [1.763, 5.632, 22.538], [7.493, 7.507, 13.362], [4.488, 7.927, 12.12], [2.819, 4.72, 15.545], [1.294, 6.197, 15.361], [7.612, 7.43, 16.749], [1.876, 7.337, 15.922], [1.416, 3.963, 16.994], [8.863, 5.812, 15.503], [5.18, 5.377, 15.526], [8.794, 5.189, 18.281], [0.848, 10.679, 14.682], [2.698, 1.837, 19.737], [0.725, 9.36, 14.901], [5.246, 8.884, 14.902], [8.222, 2.346, 18.025], [5.715, 9.746, 15.68], [2.11, 11.656, 17.058], [7.111, 3.914, 18.857], [6.22, 10.594, 16.459], [-0.07, 7.294, 17.382], [1.671, 7.605, 18.77], [9.332, 7.632, 13.242], [6.496, 5.826, 15.359], [9.006, 1.827, 16.977], [7.668, 6.344, 15.868], [5.58, 7.299, 13.618], [1.761, 8.599, 15.377], [-0.775, 2.584, 16.128], [2.191, 3.159, 14.601], [9.349, 8.834, 16.853]]}, "run_times": ["melt and quench of 2 cells with the learned potential PET-MAD, 64 runs (174 atoms): 3,039 to 5,379 s each on 4 vCPUs (AMD EPYC).", "r²SCAN relaxation, 127 runs (174 atoms): 98 to 826 s each on 16 vCPUs (AMD EPYC, Intel Xeon).", "HSE06 single point, 4 runs (174 atoms): 584 to 919 s each on 16 vCPUs (AMD EPYC, Intel Xeon)."]}